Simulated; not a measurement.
{"material": "amorphous Fe₆₁B₃₁Zr₈", "nominal_atomic_percent": {"B": 31.0, "Fe": 61.0, "Zr": 8.0}, "how_its_cells_were_made": "The learned potential PET-OMat-S 1.0 cooled 4 melts of about 100 atoms (starting temperature 2400 to 3400 K) at 66 to 93 K/ps, with its pressure corrected to DFT's, to 45% of their starting temperature, and then to 300 K in a few ps. VASP, in r²SCAN at one k-point, with collinear spin from a ferromagnetic start, then relaxed each glass's atoms and volume at 0 K. So fast a quench leaves more disorder than a real glass has, and the composition may really crystallise or unmix.", "cell": "Number 2 of 4. One cell's values scatter about the glass's.", "atoms_in_the_cell": {"B": 32, "Fe": 62, "Zr": 8}, "structure": {"method": "A learned potential's quench, relaxed in r²SCAN by VASP.", "cubic_cell_side_angstrom": 10.239, "positions_angstrom": {"B": [[7.0, 3.04, 5.02], [1.34, 6.19, 0.68], [9.25, 5.21, 2.47], [4.94, 0.06, 4.33], [8.07, 8.55, 9.73], [9.3, 0.92, 2.53], [8.76, 6.48, 7.62], [1.29, 9.4, 0.2], [8.52, 3.97, 5.68], [6.9, 6.3, 7.41], [1.42, 3.86, 7.6], [9.31, 6.24, 3.91], [3.09, 7.2, 3.26], [8.44, 0.04, 4.91], [6.31, 3.67, 0.42], [7.88, 4.37, 9.81], [3.42, 7.05, 6.16], [0.63, 3.18, 0.43], [3.99, 0.52, 0.89], [5.13, 3.19, 9.47], [5.69, 9.51, 5.76], [8.79, 1.32, 9.35], [5.46, 9.29, 7.5], [6.09, 6.74, 0.44], [8.62, 9.64, 3.21], [1.04, 2.36, 4.65], [6.19, 0.56, 7.07], [9.33, 7.63, 8.75], [4.27, 4.13, 6.21], [10.22, 1.32, 8.17], [2.42, 0.64, 10.17], [1.94, 5.12, 3.76]], "Fe": [[0.11, 9.36, 2.08], [7.11, 5.27, 1.38], [10.18, 2.78, 6.47], [8.04, 4.47, 7.68], [2.09, 1.67, 6.54], [9.65, 3.21, 8.95], [0.36, 1.13, 0.26], [0.94, 4.45, 1.92], [1.73, 2.26, 8.87], [4.61, 1.32, 2.73], [3.39, 9.02, 10.06], [8.21, 1.49, 7.12], [9.6, 5.35, 0.37], [0.75, 2.13, 2.58], [6.3, 6.49, 3.91], [6.26, 4.81, 5.78], [5.84, 1.72, 0.78], [9.65, 9.66, 8.9], [3.87, 5.63, 4.69], [2.7, 3.22, 3.48], [2.24, 7.85, 1.42], [1.76, 8.75, 3.68], [7.77, 6.54, 9.45], [3.96, 8.37, 4.77], [1.45, 7.62, 9.07], [7.86, 4.61, 3.82], [8.29, 6.27, 5.64], [6.61, 1.07, 5.17], [4.63, 5.78, 7.29], [4.07, 0.36, 6.28], [0.2, 7.67, 6.96], [4.95, 6.92, 2.16], [1.92, 9.19, 6.04], [0.07, 4.3, 4.23], [1.71, 10.06, 8.32], [4.04, 9.2, 2.6], [3.54, 3.75, 8.15], [2.75, 0.77, 4.27], [3.61, 8.3, 7.76], [0.64, 6.69, 2.73], [2.19, 0.28, 1.96], [8.85, 2.18, 4.4], [0.29, 0.38, 4.24], [7.1, 0.8, 2.84], [2.18, 4.03, 5.66], [7.09, 0.13, 8.93], [7.13, 2.52, 9.13], [8.39, 0.0, 0.81], [3.01, 5.5, 2.09], [1.47, 4.73, 9.47], [6.79, 8.96, 4.11], [5.69, 7.4, 6.06], [1.5, 6.66, 5.08], [10.02, 7.76, 0.42], [10.21, 5.14, 6.81], [4.52, 2.55, 5.01], [5.76, 2.77, 7.14], [10.06, 0.04, 6.48], [5.8, 7.7, 8.75], [9.62, 8.29, 4.62], [6.04, 4.98, 8.98], [2.2, 5.92, 7.4]], "Zr": [[4.38, 0.98, 8.77], [5.9, 9.22, 0.78], [8.13, 7.5, 2.13], [8.51, 2.93, 1.45], [7.83, 8.76, 6.93], [3.15, 2.88, 0.8], [3.78, 6.15, 9.91], [5.46, 3.91, 2.85]]}}, "density": {"method": "The volume that VASP's r²SCAN gave after the learned potential's quench.", "known_error": "Against 31 measured amorphous metals it was 3% high on average, and its root-mean-square error in a change was 9%.", "g_per_cm3": 7.02}}